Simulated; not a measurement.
{"material": "amorphous Si₅₄La₃₉Mg₇ oxide", "family": "silicate glasses and oxynitrides", "design": {"base": "Si", "second": "Mg", "second_percent": 7, "third": "La", "third_percent": 39, "fourth": null, "fourth_percent": 0, "nitrogen": 0}, "nominal_atomic_percent": {"La": 14.26, "Mg": 2.56, "O": 63.44, "Si": 19.74}, "method": "One cell of this glass, which learned potentials quenched from the melt and DFT then relaxed. One cell's values scatter about the glass's. Springs kept the hot anions from pairing. So fast a quench leaves more disorder than a real glass has, and the composition may really crystallise or unmix. VASP then calculated the cells in r²SCAN+rVV10 at one k-point, without spin. A cell counts as relaxed if no force is over 0.15 eV/Å. A learned potential proposes how the ions follow a strain or a field, and directions in which it slides are pinned. That can leave one cell's modulus a fifth too high. The moduli are Voigt's averages, an upper bound. Neighbours are counted within 1.32 times the cation's usual distance to its three nearest anions, and their means are over the cations. The mean bond length averages each kind of bond's median. The formation energy is from the elements' crystals and molecules, whose runs had their own cutoff and k-meshes, with no correction. The electrons' responses are plain r²SCAN's. The spectrum is of independent electrons on a finer mesh, with the empty bands raised by HSE06's shift. Tauc's line is fitted where α is 30,000 to 200,000 per cm, and no gap is given where it ends well below the cells' lowest transitions. The index is at 633 nm, from ε∞ in a finite field, with that spectrum's dispersion.", "check_against_measurements": {"summary": "Against measurements on dense films and bulk glasses of oxides and oxynitrides, this method's mean error, and its root-mean-square error in a change, were: density 1% low and 5% (45 cases); Young's modulus 18% low and 21% (29 cases); index 1% high and 3% (34 cases); dielectric constant κ 3% low and 37% (76 cases); Tauc gap 13% low and 23% (31 cases, and 1 with no value). Over amorphous materials of all sorts, they were 1% high and 2% for 50 bond lengths, and 1% high and 13% for 53 coordination numbers. No formation energy or thermal conductivity was compared.", "properties": {"density": {"bar": "met", "least_change_taken_as_resolved": "12%"}, "Young's modulus": {"bar": "missed, with an error in a change of 21% (23% among films), against a bar of 11% and 64% for predicting no change", "least_change_taken_as_resolved": "26%"}, "refractive index": {"bar": "missed, with an error in a change of 4.1% among films, against a bar of 3.5% and 19% for predicting no change", "least_change_taken_as_resolved": "7%"}, "dielectric constant κ": {"bar": "missed, with an error in a change of 37% (45% among films), against a bar of 15% and 90% for predicting no change", "least_change_taken_as_resolved": "45%"}, "Tauc gap": {"bar": "missed, with an error in a change of 23%, against a bar of 9% and 39% for predicting no change", "least_change_taken_as_resolved": "26%"}, "mean bond length": {"bar": "missed, with an error in a change of 2.7% among films, against a bar of 2% and 22% for predicting no change", "least_change_taken_as_resolved": "4%"}, "mean coordination number": {"bar": "missed, with an error in a change of 13% (15% among films), against a bar of 10% and 69% for predicting no change", "least_change_taken_as_resolved": "17%"}}}, "known_limit": "In the comparison with measurements, five of nine films with much La or Zr had a calculated κ of 1.6 to 1.8 times the measured one, though two of LaLuO₃ had a third too little. So a rise in κ that comes from adding either may not be real.", "atoms_in_the_cell": {"La": 14, "Mg": 2, "O": 63, "Si": 20}, "density_g_per_cm3": 4.213, "youngs_modulus_gpa": 71.62, "mean_coordination": 5.333, "mean_bond_length_angstrom": 2.115, "formation_energy_ev_per_atom": -3.299, "static_dielectric_constant": 15.212, "refractive_index": 1.756, "tauc_gap_ev": 6.193, "bulk_modulus_gpa": 60.517, "shear_modulus_gpa": 27.488, "electronic_dielectric_constant": 3.029, "hse06_gap_between_levels_at_gamma_ev": 5.39, "failures": [], "structure_from_the_learned_potential": {"cubic_cell_side_angstrom": 11.211, "positions_angstrom": {"La": [[4.96, 7.88, 3.36], [0.469, 7.423, 7.423], [10.772, 0.291, 5.615], [6.612, 0.231, 1.282], [1.027, 8.289, 10.769], [9.5, 10.744, 9.043], [0.471, 3.859, 8.686], [5.983, 11.177, 5.727], [4.955, 6.622, 10.586], [3.598, 3.093, 0.196], [8.411, 3.362, 6.964], [4.565, 3.39, 7.998], [3.368, 10.727, 8.994], [8.927, 6.948, 9.562]], "Mg": [[1.039, 8.433, 2.838], [10.36, 5.263, 5.055]], "O": [[0.985, 2.779, 3.144], [5.138, 9.673, 7.687], [7.126, 0.824, 7.491], [3.52, 8.985, 10.781], [2.578, 0.751, 3.003], [10.21, 1.459, 10.625], [0.555, 0.654, 1.311], [10.37, 3.249, 1.251], [5.88, 4.518, 6.515], [2.188, 9.832, 1.613], [7.565, 5.247, 2.565], [10.793, 5.015, 3.205], [4.436, 5.919, 7.9], [4.869, 9.682, 1.795], [8.756, 9.39, 11.038], [8.154, 3.166, 11.084], [2.565, 5.499, 3.435], [0.553, 10.328, 3.574], [10.806, 8.745, 1.481], [1.874, 11.127, 7.038], [4.952, 1.259, 9.148], [3.7, 6.329, 5.552], [11.079, 6.055, 9.409], [3.789, 0.286, 0.166], [8.361, 9.542, 2.412], [10.005, 1.297, 7.437], [1.789, 1.854, 5.284], [2.632, 8.059, 3.998], [6.134, 7.176, 1.437], [2.978, 4.82, 9.652], [5.673, 0.933, 3.614], [6.329, 3.414, 3.944], [5.974, 5.982, 4.524], [8.773, 8.336, 4.779], [1.455, 4.448, 1.294], [6.469, 9.395, 4.191], [5.562, 4.235, 10.202], [5.379, 2.435, 1.575], [8.587, 1.228, 1.569], [8.804, 7.182, 1.205], [0.892, 10.861, 10.079], [8.47, 10.981, 4.743], [10.203, 9.512, 6.661], [3.836, 5.388, 1.13], [4.138, 1.283, 6.417], [1.814, 5.365, 7.412], [9.342, 7.053, 7.018], [2.336, 2.44, 7.819], [7.363, 5.588, 11.088], [10.47, 4.216, 6.765], [7.685, 9.148, 7.219], [8.38, 4.73, 5.003], [6.483, 7.767, 9.145], [1.788, 7.099, 1.478], [0.842, 6.598, 5.187], [7.287, 0.335, 10.122], [8.181, 4.805, 8.904], [2.504, 7.431, 8.908], [10.61, 8.684, 9.172], [6.969, 2.772, 8.928], [3.739, 2.909, 3.625], [1.548, 2.229, 10.554], [5.938, 7.421, 6.522]], "Si": [[9.227, 8.786, 1.223], [7.246, 4.084, 10.077], [5.284, 2.435, 3.194], [5.216, 5.983, 6.189], [1.38, 11.042, 2.412], [6.577, 1.182, 8.974], [2.36, 6.581, 4.638], [0.2, 3.93, 2.272], [6.222, 8.473, 7.728], [9.277, 2.263, 0.593], [3.653, 10.034, 0.818], [2.537, 1.341, 6.653], [8.967, 8.482, 6.396], [7.47, 6.27, 1.355], [2.321, 2.153, 3.775], [2.408, 5.672, 1.825], [7.084, 4.852, 4.072], [8.076, 9.605, 4.013], [0.597, 0.996, 10.93], [2.89, 5.926, 8.444]]}}, "structure_relaxed_by_dft": {"cubic_cell_side_angstrom": 11.198, "positions_angstrom": {"La": [[4.938, 7.863, 3.36], [0.416, 7.331, 7.424], [10.755, 0.279, 5.598], [6.618, 0.207, 1.261], [1.029, 8.293, 10.758], [9.479, 10.731, 9.034], [0.484, 3.828, 8.676], [5.968, 11.173, 5.718], [4.949, 6.608, 10.565], [3.616, 3.078, 0.197], [8.404, 3.378, 6.973], [4.564, 3.402, 7.97], [3.351, 10.729, 8.988], [8.911, 6.926, 9.586]], "Mg": [[1.021, 8.409, 2.846], [10.365, 5.236, 5.028]], "O": [[0.971, 2.79, 3.134], [5.131, 9.681, 7.704], [7.106, 0.858, 7.46], [3.522, 8.974, 10.765], [2.562, 0.755, 2.982], [10.191, 1.464, 10.605], [0.532, 0.649, 1.308], [10.345, 3.253, 1.239], [5.906, 4.532, 6.522], [2.174, 9.82, 1.599], [7.572, 5.237, 2.564], [10.78, 5.039, 3.174], [4.443, 5.94, 7.883], [4.862, 9.669, 1.798], [8.732, 9.419, 11.038], [8.101, 3.126, 11.109], [2.564, 5.486, 3.431], [0.546, 10.31, 3.579], [10.792, 8.737, 1.481], [1.909, 11.123, 7.024], [4.929, 1.277, 9.135], [3.72, 6.328, 5.533], [11.068, 6.023, 9.403], [3.789, 0.294, 0.171], [8.346, 9.52, 2.423], [10.001, 1.322, 7.419], [1.786, 1.859, 5.263], [2.621, 8.047, 3.993], [6.121, 7.171, 1.442], [2.992, 4.827, 9.637], [5.671, 0.927, 3.6], [6.312, 3.418, 3.941], [5.999, 5.99, 4.532], [8.753, 8.308, 4.79], [1.456, 4.441, 1.277], [6.45, 9.377, 4.201], [5.549, 4.225, 10.183], [5.398, 2.432, 1.557], [8.599, 1.19, 1.591], [8.784, 7.182, 1.183], [0.878, 10.836, 10.063], [8.471, 10.95, 4.758], [10.212, 9.479, 6.654], [3.845, 5.375, 1.129], [4.153, 1.331, 6.377], [1.841, 5.339, 7.383], [9.274, 7.043, 7.057], [2.342, 2.447, 7.803], [7.338, 5.564, 11.086], [10.47, 4.258, 6.773], [7.686, 9.175, 7.236], [8.394, 4.697, 4.987], [6.489, 7.767, 9.152], [1.802, 7.097, 1.477], [0.838, 6.574, 5.18], [7.265, 0.326, 10.087], [8.208, 4.777, 8.933], [2.476, 7.432, 8.887], [10.576, 8.652, 9.187], [6.959, 2.777, 8.921], [3.736, 2.911, 3.587], [1.554, 2.211, 10.536], [5.951, 7.44, 6.522]], "Si": [[9.21, 8.789, 1.223], [7.233, 4.065, 10.083], [5.287, 2.43, 3.177], [5.234, 6.001, 6.188], [1.363, 11.022, 2.405], [6.554, 1.19, 8.95], [2.362, 6.565, 4.64], [0.194, 3.937, 2.249], [6.224, 8.486, 7.736], [9.257, 2.244, 0.605], [3.647, 10.023, 0.82], [2.551, 1.355, 6.628], [8.947, 8.475, 6.407], [7.454, 6.261, 1.357], [2.311, 2.162, 3.75], [2.414, 5.66, 1.818], [7.088, 4.842, 4.068], [8.056, 9.58, 4.022], [0.588, 0.989, 10.915], [2.893, 5.93, 8.426]]}}, "run_times": ["melt and quench on the learned potential PET-MAD-S 1.6 (with VASP's single points, to correct its pressure), 6 runs (96 to 101 atoms): 6,259 to 8,289 s each on 4 vCPUs (AMD EPYC, Intel Xeon).", "r²SCAN+rVV10 relaxation in VASP, 6 runs (96 to 101 atoms): 427 to 1,043 s each on 16 vCPUs (AMD EPYC, Intel Xeon).", "r²SCAN response to a field in VASP, 4 runs (96 to 101 atoms): 1,144 to 2,321 s each on 16 vCPUs (AMD EPYC, Intel Xeon).", "r²SCAN+rVV10 force constants in VASP, 4 runs (96 to 101 atoms): 890 to 1,282 s each on 16 vCPUs (AMD EPYC, Intel Xeon).", "r²SCAN+rVV10 elastic constants in VASP, 6 runs (96 to 101 atoms): 1,440 to 2,988 s each on 16 vCPUs (AMD EPYC).", "HSE06 levels in VASP, 4 runs (96 to 101 atoms): 185 to 364 s each on 16 vCPUs (AMD EPYC, Intel Xeon).", "r²SCAN optical spectrum in VASP, 4 runs (96 to 101 atoms): 868 to 1,349 s each on 16 vCPUs (AMD EPYC, Intel Xeon)."]}